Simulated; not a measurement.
{"formula": "Cs2TlInCl6", "space_group": "Fm-3m", "property": "orbital make-up of the electronic states", "method": {"name": "r²SCAN+rVV10, with Löwdin's projections of the states", "program": "our DFT code", "known_error": "In our tests on 61 crystals, our DFT code and VASP agreed within 0.05 eV on a centre and 1 point on a share nine times in ten, but another choice of orbitals often changes a share by 10 to 60% of itself, and typically moves a centre by 0.1 eV, or by 0.3 for an early metal's d and 0.7 for a metal's p."}, "notes": ["Our DFT code projects the states on free atoms' orbitals, made orthogonal by Löwdin's method, and our own script averages over energy, so counts and shares are approximate.", "A shell's centre is the mean energy of the middle 80% of its filled states, over all its element's atoms, and its marks are the means around their 10% and 90% points. Its count includes its share of the bonds, so a formally empty shell has one too.", "Energies are from the valence-band top, and states are counted down to −17 eV. A shell may have gaps between its marks, so its centre is a mean and needn't be a level. Weight in a distant band can pull a mark far out, and the centre too.", "The shares of the highest filled and the lowest empty state are means over any states that are degenerate with them. Those within 0.3 eV can differ, since a flatter band nearby can outweigh that state.", "The rest of the states lies in shells that aren't named, such as most elements' outer s, or in no orbital, as between the atoms. Most metals' empty p shells aren't projected on, so their neighbours' counts and shares take in part of that weight.", "The empty d shell of Cs isn't projected on, so the other atoms' shares take in part of that weight.", "These states are calculated without spin–orbit coupling, which would split Cs 5p, In 5p and Tl 6p.", "The remaining notes are on the crystal's structure and ground state.", "Without spin–orbit coupling, the gap in r²SCAN+rVV10 of a halide of Tl or Pb is typically about 10% too narrow."], "structure": {"cell": {"a": 10.981}, "sites": [["Cs", "8c", 0.25, 0.25, 0.25], ["Tl", "4a", 0, 0, 0], ["In", "4b", 0.5, 0.5, 0.5], ["Cl", "24e", 0.271, 0, 0]], "relaxed_in": "r²SCAN+rVV10", "starting_structure": "a calculated one from the Materials Project"}, "values": {"filled_shells": {"Cs 5p": {"electrons_per_atom": 6.0, "centre_eV": -7.31, "lower_mark_eV": -7.4, "upper_mark_eV": -7.3}, "Tl 6s": {"electrons_per_atom": 1.9, "centre_eV": -3.08, "lower_mark_eV": -5.7, "upper_mark_eV": -0.2}, "Tl 6p": {"electrons_per_atom": 0.9, "centre_eV": null, "lower_mark_eV": null, "upper_mark_eV": -2.0}, "In 5s": {"electrons_per_atom": 0.8, "centre_eV": -7.1, "lower_mark_eV": -15.1, "upper_mark_eV": -3.9}, "In 5p": {"electrons_per_atom": 1.5, "centre_eV": null, "lower_mark_eV": null, "upper_mark_eV": -2.7}, "Cl 3p": {"electrons_per_atom": 5.5, "centre_eV": -2.21, "lower_mark_eV": -4.1, "upper_mark_eV": -1.4}}, "shares_within_0.3_eV_of_the_valence_band_top_percent": {"Cl 3p": 57, "Tl 6s": 38, "In 5p": 2, "In 5s": 1, "the rest": 3}, "shares_within_0.3_eV_of_the_conduction_band_bottom_percent": {"In 5s": 39, "Tl 6p": 28, "Cl 3p": 20, "the rest": 13}, "shares_of_the_highest_filled_state_percent": {"Cl 3p": 59, "Tl 6s": 37, "In 5s": 1, "the rest": 3}, "shares_of_the_lowest_empty_state_percent": {"In 5s": 39, "Tl 6p": 31, "Cl 3p": 17, "the rest": 13}}, "ground_state": {"method": "r²SCAN+rVV10", "program": "our DFT code", "energy_above_hull_meV_per_atom": 18, "magnetic_order": "none"}, "notes_on_the_results": {"notes": ["Part of Tl 6p lies far down, among the s bands, which pull its lower mark down to −14.9 eV, and can pull its centre too, which comes out at −5.90 eV, so neither is given as a value.", "Part of In 5p lies far down, among the s bands, which pull its lower mark down to −14.7 eV, and can pull its centre too, which comes out at −8.00 eV, so neither is given as a value.", "The highest energy at which Cs 5p holds most of the states is −7.24 eV, and the next band begins 0.75 eV above that."]}, "run_times": {"this_property": ["Our DFT code, r²SCAN+rVV10 single point with density of states (10 atoms, 4×4×4 k-mesh, 9×9×9 k-mesh for the density of states): 13 s on 16 vCPUs (Intel Xeon)."]}}